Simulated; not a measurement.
{"conductor": "TaN (rock salt)", "space_group": "Fm-3m (225)", "shape": "a free-standing (111) film with both faces ending in Ta", "atoms_in_the_bare_cut's_repeat": "Ta8N7", "nominal_thickness_nm_at_r²SCAN's_lattice": 1.91, "series": ["The (111) films of TaN (rock salt) with both faces ending in Ta", "Conductors' bare films of about 1.8 nm in thickness"], "about": "The ballistic conductance counts the channels that are open along the current, with the atoms at rest. It's the most that this perfect periodic structure could pass, with ideal contacts, and isn't a resistivity: a real line conducts far less once it's longer than a mean free path, and roughness can scatter its surface's states most.", "method": "Plane-wave PAW DFT in VASP, in r²SCAN, PBEsol, RPBE and PBEsol+SOC, at 450 eV, with the datasets N and Ta_pv, about 15 Å of vacuum and no dipole correction. The structure is r²SCAN's, and in PBEsol and RPBE it's scaled evenly to that method's own bulk volume, without being relaxed again. PBEsol+SOC adds spin–orbit coupling to PBEsol's converged potential, without further self-consistency. The self-consistent run, which gives the work function, has a Gaussian smearing of 0.06 eV, and k-points that span 60 Å or more. In its fixed potential we took the bands and their slopes at 1099 k-points in r²SCAN, on a mesh that is 3 times as fine near the Fermi level. Our own script then continued each level linearly across its cell of that mesh, found the chemical potential at 300 K, and averaged the number of open channels over the electrons' energies. The bulk's values are calculated likewise, along the same direction. The nominal thickness is that of a layer that holds the conductor's atoms at the bulk's mean volume for an atom. The excess energy is at 0 K, over as much of the bulk crystal as its atoms make, with the rest as Ta metal. That is a lower bound, as the conductor may form a richer compound before it can stand beside that element. 1 fΩ m² is 10⁻¹⁵ Ω m², and one quantum is 77.5 µS.", "structure_found_by": "It's a flat cut through the crystal. It keeps r²SCAN's bulk lattice along its plane, in the shortest repeat. PBEsol relaxed all its atoms, both as cut and from a shaken start with no symmetry. The shaken one ended no lower, to within 6 meV, so r²SCAN then relaxed the other. Longer repeats and other packings weren't searched, so it needn't be the lowest form, and a real film might reconstruct or break up. r²SCAN's relaxation has 0.1 eV of smearing, and k-points that span 40 Å or more. With those it also tried a start with parallel moments and one with mixed signs. No moment of 0.1 μB stayed that lowers the cell by 3 meV, so the final runs start with no spin.", "tests": "Our sums gave free electrons' exact conductance within 1% in one, two and three dimensions, but they can miscount at a node or a small gap, usually upwards, unless the mesh there is very fine. Several metals' bulk conductances are within about 1% of those that a second code, our DFT code, gave by another method, and CoSi's and CuAl2's within 3%. A finer mesh moved most tested bulks' by at most about 1%. In seven films, of Cu, Ru, Mo, NiAl, MoP, CoSi and NbAs, a cutoff of 600 eV, 5 Å more vacuum, denser k-points or a finer mesh for the bands moved r²SCAN's conductance by at most 1.1%, its excess energy by 0.4% and its work function by 0.03 eV (0.7%). ", "lab_check": "The conductance hasn't been checked against measurements. The work functions missed our check, on 24 clean faces of ten elements, in films of 1.5 nm or more, against Derry, Kern and Worth's recommended values (as arXiv:1902.07811 quotes them). On average r²SCAN's were 0.28 eV (5.9%) off, PBEsol's 0.20 eV (4.2%) and RPBE's 0.41 eV (8.7%), mostly too low, where our mark was 5%. Their changes between faces were 38 to 43% off, against a mark of 35%, though about 89% had the right sign.", "results": {"r²SCAN": {"ballistic_conductance_along": {"[10-1]": {"in_quanta_of_2e2_over_h_per_nm_of_width": 23.5, "per_area_of_the_cross_section_per_fOhm_m2": 0.957, "the_bulk's_per_fOhm_m2": 1.65, "over_the_bulk's": 0.581, "quanta_with_the_chemical_potential_shifted_by_eV": {"-0.2": 21.1, "-0.1": 22.3, "+0.1": 24.3, "+0.2": 24.7}, "conductivity_over_the_bulk's_if_all_states_had_one_lifetime": 0.395}, "[1-21]": {"in_quanta_of_2e2_over_h_per_nm_of_width": 23.1, "per_area_of_the_cross_section_per_fOhm_m2": 0.938, "the_bulk's_per_fOhm_m2": 1.65, "over_the_bulk's": 0.567, "quanta_with_the_chemical_potential_shifted_by_eV": {"-0.2": 20.7, "-0.1": 21.8, "+0.1": 23.8, "+0.2": 24.3}, "conductivity_over_the_bulk's_if_all_states_had_one_lifetime": 0.395}}, "density_of_states_at_the_chemical_potential_per_eV_and_atom_of_the_conductor": 0.4, "the_bulk's_density_of_states": 0.388, "work_function_eV": 4.96, "excess_energy_eV_per_atom": 0.174, "excess_energy_per_nominal_surface_J_m2": 2.49}, "PBEsol": {"lengths_scaled_by": 0.9947, "ballistic_conductance_along": {"[10-1]": {"in_quanta_of_2e2_over_h_per_nm_of_width": 23.5, "per_area_of_the_cross_section_per_fOhm_m2": 0.961, "the_bulk's_per_fOhm_m2": 1.67, "over_the_bulk's": 0.577, "quanta_with_the_chemical_potential_shifted_by_eV": {"-0.2": 21.8, "-0.1": 22.3, "+0.1": 24.4, "+0.2": 24.4}, "conductivity_over_the_bulk's_if_all_states_had_one_lifetime": 0.38}, "[1-21]": {"in_quanta_of_2e2_over_h_per_nm_of_width": 23.0, "per_area_of_the_cross_section_per_fOhm_m2": 0.941, "the_bulk's_per_fOhm_m2": 1.68, "over_the_bulk's": 0.562, "quanta_with_the_chemical_potential_shifted_by_eV": {"-0.2": 21.3, "-0.1": 21.8, "+0.1": 23.9, "+0.2": 24.0}, "conductivity_over_the_bulk's_if_all_states_had_one_lifetime": 0.38}}, "density_of_states_at_the_chemical_potential_per_eV_and_atom_of_the_conductor": 0.422, "the_bulk's_density_of_states": 0.391, "work_function_eV": 5.03, "excess_energy_eV_per_atom": 0.183, "excess_energy_per_nominal_surface_J_m2": 2.65}, "RPBE": {"lengths_scaled_by": 1.0086, "ballistic_conductance_along": {"[10-1]": {"in_quanta_of_2e2_over_h_per_nm_of_width": 23.2, "per_area_of_the_cross_section_per_fOhm_m2": 0.935, "the_bulk's_per_fOhm_m2": 1.62, "over_the_bulk's": 0.579, "quanta_with_the_chemical_potential_shifted_by_eV": {"-0.2": 21.1, "-0.1": 21.9, "+0.1": 24.1, "+0.2": 24.1}, "conductivity_over_the_bulk's_if_all_states_had_one_lifetime": 0.384}, "[1-21]": {"in_quanta_of_2e2_over_h_per_nm_of_width": 22.7, "per_area_of_the_cross_section_per_fOhm_m2": 0.916, "the_bulk's_per_fOhm_m2": 1.62, "over_the_bulk's": 0.564, "quanta_with_the_chemical_potential_shifted_by_eV": {"-0.2": 20.6, "-0.1": 21.5, "+0.1": 23.6, "+0.2": 23.7}, "conductivity_over_the_bulk's_if_all_states_had_one_lifetime": 0.384}}, "density_of_states_at_the_chemical_potential_per_eV_and_atom_of_the_conductor": 0.441, "the_bulk's_density_of_states": 0.413, "work_function_eV": 4.78, "excess_energy_eV_per_atom": 0.158, "excess_energy_per_nominal_surface_J_m2": 2.23}, "PBEsol+SOC": {"lengths_scaled_by": 0.9947, "ballistic_conductance_along": {"[10-1]": {"in_quanta_of_2e2_over_h_per_nm_of_width": 22.1, "per_area_of_the_cross_section_per_fOhm_m2": 0.902, "the_bulk's_per_fOhm_m2": 1.58, "over_the_bulk's": 0.573, "quanta_with_the_chemical_potential_shifted_by_eV": {"-0.2": 20.1, "-0.1": 21.0, "+0.1": 23.2, "+0.2": 22.9}, "conductivity_over_the_bulk's_if_all_states_had_one_lifetime": 0.371}, "[1-21]": {"in_quanta_of_2e2_over_h_per_nm_of_width": 21.6, "per_area_of_the_cross_section_per_fOhm_m2": 0.882, "the_bulk's_per_fOhm_m2": 1.59, "over_the_bulk's": 0.556, "quanta_with_the_chemical_potential_shifted_by_eV": {"-0.2": 19.7, "-0.1": 20.6, "+0.1": 22.7, "+0.2": 22.5}, "conductivity_over_the_bulk's_if_all_states_had_one_lifetime": 0.371}}, "density_of_states_at_the_chemical_potential_per_eV_and_atom_of_the_conductor": 0.424, "the_bulk's_density_of_states": 0.39}}, "agreement_on_the_conductance_per_area": {"[10-1]": {"range_across_methods_as_percent_of_their_mean": 6, "it_is": "below the bulk's in every method"}, "[1-21]": {"range_across_methods_as_percent_of_their_mean": 6, "it_is": "below the bulk's in every method"}}, "inside_the_film": {"about": "In r²SCAN. The shares of the conductance along [10-1] weigh each state by its projections on the atoms' spheres, which favour d orbitals.", "layers": 15, "spacings_of_the_top_layers_in_the_bulk_and_here_A": [[1.27, 1.168], [1.27, 1.23], [1.27, 1.289]], "percent_of_the_conductance_by_layer_from_the_top": [["Ta", 9.7], ["N", 2.6], ["Ta", 9.6], ["N", 2.0], ["Ta", 12.0], ["N", 2.0], ["Ta", 11.2], ["N", 1.9], ["Ta", 11.2], ["N", 2.0], ["Ta", 12.0], ["N", 2.0], ["Ta", 9.6], ["N", 2.6], ["Ta", 9.7]]}, "structure_in_r²SCAN": {"repeat_A": [[3.111, 0.0, 0.0], [1.5555, 2.6942, 0.0]], "currents'_directions": {"[10-1]": [1.0, 0.0, 0.0], "[1-21]": [0.0, -1.0, 0.0]}, "atoms_A": [["Ta", 1.556, 0.898, 7.58], ["N", 3.111, 1.796, 8.748], ["Ta", 0.0, 0.0, 9.978], ["N", 1.556, 0.898, 11.268], ["Ta", 3.111, 1.796, 12.595], ["N", 0.0, 0.0, 13.884], ["Ta", 1.556, 0.898, 15.157], ["N", 3.111, 1.796, 16.4], ["Ta", 0.0, 0.0, 17.643], ["N", 1.556, 0.898, 18.916], ["Ta", 3.111, 1.796, 20.205], ["N", 0.0, 0.0, 21.532], ["Ta", 1.556, 0.898, 22.822], ["N", 3.111, 1.796, 24.052], ["Ta", 0.0, 0.0, 25.22]]}, "run_times": ["r²SCAN relaxation of a bulk crystal, in VASP, 4 runs (1 to 2 atoms): 11 to 34 s each on 16 vCPUs (AMD EPYC, Intel Xeon).", "r²SCAN bands of a bulk crystal, in VASP (2 atoms): 285 s on 16 vCPUs (Intel Xeon).", "PBEsol relaxation of a bulk crystal, in VASP, 4 runs (1 to 2 atoms): 5 to 42 s each on 16 vCPUs (AMD EPYC, Intel Xeon).", "PBEsol bands of a bulk crystal, in VASP (2 atoms): 101 s on 16 vCPUs (Intel Xeon).", "RPBE relaxation of a bulk crystal, in VASP, 4 runs (1 to 2 atoms): 8 to 23 s each on 16 vCPUs (AMD EPYC).", "RPBE bands of a bulk crystal, in VASP (2 atoms): 81 s on 16 vCPUs (AMD EPYC).", "PBEsol bands with spin–orbit coupling of a bulk crystal, in VASP (2 atoms): 402 s on 16 vCPUs (Intel Xeon).", "PBEsol relaxation of a film, in VASP, 2 runs (15 atoms): 321 to 776 s each on 16 vCPUs (Intel Xeon).", "r²SCAN relaxation of a film, in VASP (15 atoms): 1,581 s on 16 vCPUs (Intel Xeon).", "r²SCAN single point of a film, in VASP, 2 runs (15 atoms): 506 to 720 s each on 16 vCPUs (AMD EPYC).", "r²SCAN bands of a film, in VASP (15 atoms): 8,481 s on 16 vCPUs (AMD EPYC).", "r²SCAN single point of a bulk crystal, in VASP, 2 runs (1 to 2 atoms): 65 to 90 s each on 16 vCPUs (Intel Xeon).", "PBEsol bands of a film, in VASP (15 atoms): 4,871 s on 16 vCPUs (AMD EPYC).", "PBEsol single point of a bulk crystal, in VASP, 2 runs (1 to 2 atoms): 13 to 24 s each on 16 vCPUs (AMD EPYC).", "RPBE bands of a film, in VASP (15 atoms): 3,603 s on 16 vCPUs (AMD EPYC).", "RPBE single point of a bulk crystal, in VASP, 2 runs (1 to 2 atoms): 8 to 29 s each on 16 vCPUs (AMD EPYC).", "PBEsol bands with spin–orbit coupling of a film, in VASP (15 atoms): 16,363 s on 16 vCPUs (AMD EPYC)."]}